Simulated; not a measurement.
{"material": "A free film of body-centred tetragonal (P4₂/mnm) AlN with (100) faces, 4 layers of cations thick, at its crystal's own lattice, bare", "series": ["A free film of body-centred tetragonal (P4₂/mnm) AlN with (100) faces, at its crystal's own lattice, bare. What changes is the thickness.", "A free film of a compound in the phase body-centred tetragonal (P4₂/mnm) with (100) faces, 4 layers of cations thick, at its crystal's own lattice, bare. What changes is the compound."], "method": "Plane-wave PAW DFT in VASP 6.6.1, with static nuclei and a 600 eV cutoff, on a neutral periodic film of Al8N8 with 14 Å of vacuum and a dipole correction. It was cut from the crystal's r²SCAN+rVV10 structure (indexed on a cell of 5.274, 5.274 and 3.097 Å at 90.0°, 90.0° and 90.0°), with a face of 3.097 × 5.274 Å at 90.0°. Energies are on a 4×2 k-mesh that is shifted off Γ. Levels are on a 4×4 one with Γ, which can miss a band's edge, and so are HSE06's energies, as differences from r²SCAN+rVV10's. One-shot HSE06 is HSE06's energy and levels on r²SCAN+rVV10's orbitals, without self-consistency. There is no vibrational energy, substrate or electrode. The learned potential PET-MAD, with an electrostatic term of ours, relaxed 254 arrangements of a face on 2 cuts of the crystal, with the inside held, and then 35 whole films. With its steps, r²SCAN+rVV10 relaxed 1 structure. No larger cell was searched, and no other phase unless the film fell into it. Every atom was free, with no symmetry. The other functionals' values are single points on that structure and on its crystal's. By our own marks, a film keeps its phase if at most a twentieth of its middle layers' bonds break, as few are new, and as vectors they lie within 0.35 Å of the crystal's on average. A bond that moves by over 1.2 Å counts as broken.", "known_errors": ["r²SCAN+rVV10's bare surface energies, as means over Wulff shapes, against 17 measured on oxides, nearly all by calorimetry on powders: 28% off on average (our mark is 25%), and 7 are too large in size; the changes between them are 79% off (mark 50%), and 37 of 49 go the right way. This missed our marks. The measurements disagree too: monoclinic ZrO2 has 3.45 J/m² by its heat of solution (Radha et al., 2009), and 1.93 by that of adsorbing water (Drazin and Castro, 2015).", "r²SCAN+rVV10's shifts of the outer atoms, against 18 from diffraction on TiO2, Al2O3, MgO and ZnO: 64% off on average (our mark is 40%), and 12 are too large in size; 16 of 18 have the right sign. This missed our marks.", "The crystals' ionisation energies in HSE06, one-shot or self-consistent, against 9 from photoemission on oxides and GaN: 7% off on average (our mark is 10%), and 3 are too large in size; the changes between them are 71% off (mark 50%), and 24 of 27 go the right way. This missed our marks.", "A search with twice the effort, from another seed, found a lower form, by over 0.02 J/m², in 0 of 40 bare films that keep their phase. The largest gain was 0.00 J/m², or 0% of their mean surface energy.", "The records give the forms so found, but a film with no such start may have missed as much.", "In PBEsol, Quantum ESPRESSO's energies for each area differ from VASP's by 1.1% on average, in 82 of our bare films.", "On average over the 39 of our bare AlN films that had both, one-shot HSE06 differs from self-consistent HSE06 by 0.2% in the energy for each area, +0.12 eV (+1.9%) in the ionisation energy and +0.01 eV (+0.3%) in the gap."], "thickness_at_the_crystal's_density_nm": 1.05, "r²SCAN+rVV10_phase": "Of the 24 bonds that its middle has as cut, it has broken 0, and it has made 0 new. As vectors they lie 0.12 Å from the crystal's. The coordination there is 3.9. So it keeps its phase.", "energies": {"about": "The film's energy over that of its crystal, for the area of its two faces, so it's their mean.", "surface_energy_J_per_m2": {"r²SCAN+rVV10": 1.927, "r²SCAN": 1.752, "PBEsol": 1.688, "LDA": 1.771, "one-shot HSE06": 1.661, "HSE06": 1.656, "spread_as_percent_of_the_main_value": 14}, "the_compound's_usual_phase": "wurtzite (P6₃mc)", "the_film's_energy_over_that_phase's_crystal_meV_per_cation": {"r²SCAN+rVV10": 562.6, "r²SCAN": 510.1, "PBEsol": 507.1, "LDA": 532.5, "one-shot HSE06": 489.9, "HSE06": 488.9}, "its_own_crystal's_part_of_that_meV_per_cation": {"r²SCAN+rVV10": 71.5, "r²SCAN": 63.7, "PBEsol": 76.8, "LDA": 81.2, "one-shot HSE06": 66.6, "HSE06": 66.8}}, "r²SCAN+rVV10_stress": {"about": "The film's stress beyond its crystal's, as the mean of its two faces. It's positive where a face would shrink, and x is along the cell's first axis.", "surface_stress_N_per_m": {"xx": -2.71, "yy": -3.08, "xy": 0.0}}, "levels_eV": {"the_top's_vacuum_over_the_bottom's": {"r²SCAN+rVV10": 0.0, "r²SCAN": 0.0, "PBEsol": 0.0, "LDA": 0.0, "HSE06": 0.0}, "about_the_edges": "Against the vacuum beside each face. The film's own edges are its last filled and first empty levels, wherever in the film they lie. The crystal's edges are those of the bulk, placed by the mean potential at the middle layers' cations, so they leave out surface states and confinement.", "the_film's_own_edges": {"r²SCAN+rVV10": {"top": {"ionisation_energy": 5.8, "electron_affinity": 2.16}, "bottom": {"ionisation_energy": 5.8, "electron_affinity": 2.16}, "gap": 3.64}, "one-shot HSE06": {"top": {"ionisation_energy": 6.37, "electron_affinity": 2.03}, "bottom": {"ionisation_energy": 6.37, "electron_affinity": 2.03}, "gap": 4.34}, "HSE06": {"top": {"ionisation_energy": 6.27, "electron_affinity": 1.93}, "bottom": {"ionisation_energy": 6.27, "electron_affinity": 1.93}, "gap": 4.34}}, "the_crystal's_edges": {"r²SCAN+rVV10": {"top": {"ionisation_energy": 6.17, "electron_affinity": 1.67}, "bottom": {"ionisation_energy": 6.17, "electron_affinity": 1.67}, "gap": 4.5}, "one-shot HSE06": {"top": {"ionisation_energy": 6.73, "electron_affinity": 1.53}, "bottom": {"ionisation_energy": 6.74, "electron_affinity": 1.53}, "gap": 5.2}, "HSE06": {"top": {"ionisation_energy": 6.62, "electron_affinity": 1.37}, "bottom": {"ionisation_energy": 6.62, "electron_affinity": 1.38}, "gap": 5.25}}}, "r²SCAN+rVV10_structure": {"about": "Coordinations are Hoppe's effective ones, with their weighted bond lengths. An anion's charge is Bader's, with its hydrogens'. A face's anions are those down to 1.2 Å under its outer layer of cations.", "space_group_within_0.05_A": "P2/m", "its_cut_leaves_two_like_faces": true, "the_crystal": {"coordination": 4.0, "bond_A": 1.882, "bader_charge_e": 2.42, "anions": ["4 N on 4 cations at 1.88 Å, -2.42 e"]}, "layers_of_cations_from_the_top": {"coordination": [3.4, 3.9, 3.9, 3.4], "bond_A": [1.83, 1.872, 1.872, 1.83], "bader_charge_e": [2.39, 2.42, 2.42, 2.39]}, "spacings_between_them_A": [2.487, 2.577, 2.488], "their_changes_from_the_crystal's_percent": [-5.7, -2.3, -5.7], "each_face's_anions_and_any_foreign_ones_inside": {"top": ["1 N on 3 cations at 1.79 Å, -2.35 e", "1 N on 4 cations at 1.88 Å, -2.42 e"], "bottom": ["1 N on 3 cations at 1.79 Å, -2.35 e", "1 N on 4 cations at 1.88 Å, -2.42 e"]}, "cell_A": [[3.097, 0.0, 0.0], [0.0, 5.274, 0.0], [0.0, 0.0, 22.3]], "fractional_positions": {"N": "0.5011 0.1794 0.6858; 0.0011 0.6812 0.6614; 0.0011 0.3204 0.5715; 0.5011 0.8195 0.5449; 0.5011 0.1792 0.4551; 0.0011 0.6784 0.4285; 0.0011 0.3175 0.3386; 0.5011 0.8193 0.3142", "Al": "0.5011 0.8485 0.6782; 0.0011 0.3201 0.6604; 0.0011 0.6715 0.5737; 0.5011 0.1785 0.5419; 0.5011 0.8203 0.4582; 0.0011 0.3272 0.4263; 0.0011 0.6786 0.3396; 0.5011 0.1502 0.3218"}}, "run_times": ["a crystal's r²SCAN+rVV10 relaxation in VASP, with steps from PET-MAD (8 atoms): 309 s on 16 vCPUs (AMD EPYC).", "a search of the faces with the learned potential PET-MAD, 3 runs (16 atoms): 75 to 82 s each on 16 vCPUs (AMD EPYC, Intel Xeon).", "a film's r²SCAN+rVV10 relaxation in VASP, with steps from PET-MAD (16 atoms): 315 s on 8 vCPUs (AMD EPYC).", "relaxations with the learned potential PET-MAD (16 atoms): 11 s on 8 vCPUs (AMD EPYC).", "a film's single points in VASP, in r²SCAN+rVV10, r²SCAN, PBEsol and the LDA, with Bader's charges by critic2 (16 atoms): 373 s on 8 vCPUs (AMD EPYC).", "a film's one-shot HSE06 single point in VASP, after one in r²SCAN+rVV10 (16 atoms): 148 s on 16 vCPUs (AMD EPYC).", "a film's HSE06 single point in VASP, after one in r²SCAN+rVV10 (16 atoms): 446 s on 16 vCPUs (AMD EPYC).", "a crystal's single points in VASP, in r²SCAN+rVV10, r²SCAN, PBEsol and the LDA, with Bader's charges by critic2, 2 runs (4 to 8 atoms): 163 to 229 s each on 8 vCPUs (AMD EPYC).", "a crystal's one-shot HSE06 single point in VASP, after one in r²SCAN+rVV10, 2 runs (4 to 8 atoms): 73 to 108 s each on 8 vCPUs (AMD EPYC).", "a crystal's HSE06 single point in VASP, after one in r²SCAN+rVV10, 2 runs (8 atoms): 213 to 383 s each on 32 vCPUs (AMD EPYC).", "a crystal's single points in VASP, in r²SCAN+rVV10, r²SCAN, PBEsol and the LDA, with Bader's charges by critic2 (8 atoms): 190 s on 16 vCPUs (AMD EPYC).", "a crystal's one-shot HSE06 single point in VASP, after one in r²SCAN+rVV10 (8 atoms): 77 s on 16 vCPUs (Intel Xeon).", "a crystal's r²SCAN+rVV10 relaxation in VASP, with steps from PET-MAD (4 atoms): 162 s on 8 vCPUs (AMD EPYC).", "a crystal's HSE06 single point in VASP, after one in r²SCAN+rVV10 (4 atoms): 232 s on 16 vCPUs (AMD EPYC)."]}